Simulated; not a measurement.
{"material": "amorphous SiO₂/largely crystalline HfO₂ with an oxide layer of 50% Lu and 50% Y", "family": "dipole layers between amorphous silica and largely crystalline hafnia", "design": {"dopant": "Lu", "codopant": "Y", "share": 50}, "added_cations_1e14_per_cm2": {"Lu": 3.63, "Y": 3.63}, "method": "Learned potentials made this structure. NEP89 quenched the two films, and PET-MAD relaxed them, and then, with every mass set to 25 u, melted the middle of the stack at 5000 K, held it at 3200 K for 4.5 ps, cooled it to 1400 K in 9 ps and then to 100 K, and relaxed it. r²SCAN at 500 eV (PAW, Γ point, dipole correction) then relaxed it for up to 12 steps, towards 0.12 eV/Å. Atoms tagged 0 stayed where the potentials put them, and those tagged 2 moved as one body. The undoped stacks' and crystalline oxides' values were calculated beforehand in the DFT code, with the same PAW files. A threshold shift is the vacuum step of a blank, which is the same stack with a layer of HfO₂, less this stack's.", "check_against_measurements": "This method missed its check: for six elements, differences between mean shifts were 0.32 V off, where 0.25 was allowed and predicting no change gives 0.44. That supports a large change's direction, and not its size. The other quantities are unchecked. No measured shift was compared for Lu. Measured with Y alone, in other stacks: −0.14 V for 0.1 nm of its oxide, and −0.22 V for 0.7 nm (Zheng et al., IEEE Transactions on Electron Devices, 2022).", "limits": "There is no silicon channel, gate metal or fixed charge, and the layer was put at the interface by hand. The potentials have no explicit long-range electrostatics. PET-MAD's energies favour large dipoles more than r²SCAN's do, so it probably exaggerates differences between layers. The slab's free faces can set its gap. The melt's height is fixed by an assumed volume for each oxide, which the added thickness mostly repeats.", "note": "This is one small glass. Its step scatters from glass to glass by 0.6 to 1.2 V, depending on the layer, so only the mean of many is a prediction. A state's shares are as the DFT code divides it among the atoms, and another division would give other shares.", "zero_of_the_shifts": "The blank only adds HfO₂ to HfO₂, which should shift nothing, yet its vacuum step lies 0.26 ± 0.05 V from that of the stack with no layer, for an unknown cause. So the zero of these shifts is unsure by about that much, and those from the blank were mostly more negative than the measured ones.", "threshold_shift_of_all_cells_V": {"mean": -0.373, "standard_error": 0.077, "cells": 128, "mean_from_the_stack_with_no_layer": -0.108}, "r2SCAN": {"vacuum_step_hafnia_less_silica_eV": -0.07, "slab_gap_eV": 3.809, "highest_filled_state_shares": {"O": 0.96, "Si": 0.0, "Hf": 0.04, "Y": 0.0, "Lu": 0.0}, "lowest_empty_state_shares": {"O": 0.62, "Si": 0.33, "Hf": 0.02, "Y": 0.01, "Lu": 0.02}, "threshold_shift_V": -1.299, "largest_force_left_eV_per_angstrom": 0.063, "dopants": {"Lu": {"effective_coordination_number": 5.36, "oxygen_bond_angstrom": 2.225, "share_of_its_oxygens_on_Si": 0.63, "share_of_its_oxygens_on_Hf": 0.42}, "Y": {"effective_coordination_number": 5.94, "oxygen_bond_angstrom": 2.307, "share_of_its_oxygens_on_Si": 0.37, "share_of_its_oxygens_on_Hf": 0.68}}, "Si_O_Si_bridges": 40, "oxygens_on_one_Si": 15, "O_O_bonds": 0}, "structure_from_the_learned_potentials": {"cell_angstrom": [10.5, 10.5, 29.0], "elements": "O O Si O O O O Si Si O O Si O O O Si O O Si Si Si O O Si O O O Si O O Si Si O O O O O Si Si O O O Si Si O O Si O O Si O O O O O O O O O Si O Si Si O O O O Si Si O O Si Hf O O O Hf Hf O O O Hf O Hf O Hf Hf O O Hf Hf O O O O Hf O O O O Hf Hf O Hf Hf O O O O O O O O O Hf Hf Hf Hf O O O O O Hf O O Hf O O O O Hf O O O Hf Hf O O O Hf O O O Y Lu Lu Lu O O Y O O O O O O Lu O O Y O O Y", "tags": "10001011101011000110110111110011001110110101000100010101111001010000100011221212111121222222212221121212211211221112122212211111111212221122122111111111111111111111", "positions_angstrom": [[9.655, 2.497, 10.472], [0.514, 7.755, 7.93], [7.578, 5.099, 5.968], [5.448, 2.96, 7.322], [10.03, 10.323, 10.909], [6.96, 9.418, 5.751], [0.136, 8.884, 13.132], [8.504, 3.398, 11.132], [2.683, 0.516, 9.384], [1.35, 4.02, 5.384], [8.476, 0.032, 12.974], [0.034, 3.964, 6.368], [1.318, 1.344, 9.627], [6.856, 9.775, 15.761], [3.249, 5.728, 5.614], [6.077, 6.374, 8.222], [7.47, 6.648, 5.394], [9.764, 6.22, 9.568], [10.249, 1.1, 9.963], [3.808, 7.034, 6.378], [5.912, 4.503, 10.452], [3.51, 3.368, 13.008], [5.039, 7.69, 5.549], [2.795, 8.369, 16.678], [9.223, 4.703, 11.704], [6.777, 8.795, 10.069], [7.302, 3.721, 10.086], [3.194, 4.932, 13.435], [6.71, 7.757, 7.655], [0.316, 5.029, 7.56], [6.937, 10.224, 9.543], [7.399, 1.016, 12.278], [4.504, 6.445, 7.752], [2.979, 3.756, 7.455], [0.42, 1.072, 12.994], [3.32, 0.078, 10.802], [8.54, 7.175, 11.819], [4.164, 3.02, 8.279], [9.595, 6.199, 11.178], [4.342, 1.292, 14.862], [4.05, 3.232, 5.131], [1.885, 6.097, 9.532], [5.555, 2.891, 5.716], [10.1, 10.261, 12.586], [9.461, 0.794, 8.562], [3.743, 1.508, 8.688], [9.966, 0.881, 7.033], [7.247, 0.843, 10.629], [0.534, 10.145, 6.72], [2.902, 4.169, 5.864], [2.411, 9.718, 8.459], [6.075, 6.061, 9.811], [6.595, 4.036, 5.204], [5.912, 4.87, 12.013], [0.008, 2.388, 6.756], [3.08, 9.859, 13.267], [2.498, 8.14, 11.12], [3.217, 5.776, 11.954], [0.619, 6.45, 11.794], [0.559, 6.25, 8.571], [9.084, 4.483, 5.802], [3.433, 9.273, 11.802], [1.488, 8.949, 7.374], [4.669, 3.806, 9.641], [8.576, 0.774, 6.222], [6.12, 1.372, 5.541], [6.996, 5.216, 7.504], [7.029, 0.372, 6.477], [2.113, 6.571, 11.089], [2.605, 8.134, 6.488], [6.599, 0.377, 8.101], [6.583, 7.89, 6.031], [3.698, 1.988, 16.596], [2.434, 9.263, 20.217], [6.387, 5.607, 23.861], [1.468, 0.359, 22.055], [2.834, 3.876, 19.393], [2.579, 9.106, 22.336], [7.84, 2.19, 20.198], [9.244, 3.858, 21.856], [9.613, 2.182, 16.825], [0.867, 3.225, 16.775], [3.255, 7.1, 17.672], [9.368, 3.66, 19.7], [3.944, 2.109, 23.825], [10.363, 8.511, 16.996], [10.492, 0.356, 23.442], [3.998, 0.36, 21.861], [9.193, 2.109, 23.816], [2.582, 2.109, 22.345], [7.828, 5.606, 22.333], [9.191, 5.612, 23.812], [6.388, 9.102, 23.861], [4.76, 4.151, 18.967], [1.135, 2.107, 23.869], [5.243, 0.353, 23.446], [3.995, 3.856, 21.861], [0.625, 3.996, 18.783], [5.99, 0.928, 13.004], [6.714, 3.854, 22.054], [2.188, 7.487, 19.396], [5.242, 7.354, 23.439], [2.534, 5.686, 20.187], [5.242, 3.855, 23.446], [7.83, 2.106, 22.338], [10.229, 9.787, 18.879], [5.354, 3.234, 16.465], [1.465, 3.857, 22.055], [7.118, 5.366, 15.632], [8.45, 5.558, 20.113], [9.242, 7.356, 21.85], [6.715, 0.355, 22.051], [8.489, 7.896, 17.748], [2.83, 3.94, 17.313], [8.347, 0.721, 16.1], [10.49, 3.857, 23.444], [7.401, 7.37, 15.682], [2.578, 5.609, 22.339], [1.134, 5.609, 23.863], [9.246, 0.361, 21.854], [1.57, 7.888, 15.73], [3.993, 7.354, 21.855], [6.387, 2.103, 23.865], [1.492, 0.487, 19.336], [9.884, 10.065, 15.969], [7.603, 2.37, 15.132], [8.777, 0.364, 19.703], [2.578, 2.063, 20.21], [1.944, 1.467, 17.722], [7.567, 0.54, 18.011], [1.878, 9.168, 17.785], [10.49, 7.356, 23.436], [7.901, 9.065, 20.208], [1.461, 7.357, 22.044], [3.945, 9.105, 23.811], [7.828, 9.106, 22.331], [8.386, 3.911, 16.194], [0.32, 7.177, 18.882], [6.712, 7.356, 22.044], [1.136, 9.104, 23.861], [8.962, 7.4, 19.633], [9.194, 9.107, 23.806], [3.943, 5.609, 23.816], [7.993, 3.818, 18.147], [6.163, 2.57, 18.674], [6.452, 7.236, 11.88], [0.479, 7.046, 14.066], [5.174, 9.71, 14.141], [10.338, 1.695, 19.771], [9.44, 7.367, 15.48], [4.774, 5.382, 16.771], [4.927, 8.745, 12.054], [5.925, 7.368, 17.059], [10.186, 4.583, 15.905], [6.485, 7.808, 13.98], [1.981, 2.379, 15.37], [7.83, 2.597, 12.39], [5.806, 9.514, 17.535], [1.817, 5.387, 14.087], [4.796, 0.917, 17.953], [2.431, 1.507, 13.475], [4.418, 5.149, 14.534], [4.056, 9.166, 16.104], [5.623, 3.134, 14.039]]}, "structure_after_r2SCAN": {"cell_angstrom": [10.5, 10.5, 29.0], "elements": "O O Si O O O O Si Si O O Si O O O Si O O Si Si Si O O Si O O O Si O O Si Si O O O O O Si Si O O O Si Si O O Si O O Si O O O O O O O O O Si O Si Si O O O O Si Si O O Si Hf O O O Hf Hf O O O Hf O Hf O Hf Hf O O Hf Hf O O O O Hf O O O O Hf Hf O Hf Hf O O O O O O O O O Hf Hf Hf Hf O O O O O Hf O O Hf O O O O Hf O O O Hf Hf O O O Hf O O O Y Lu Lu Lu O O Y O O O O O O Lu O O Y O O Y", "tags": "10001011101011000110110111110011001110110101000100010101111001010000100011221212111121222222212221121212211211221112122212211111111212221122122111111111111111111111", "positions_angstrom": [[9.626, 2.52, 10.42], [0.514, 7.755, 7.93], [7.578, 5.099, 5.968], [5.448, 2.96, 7.322], [9.86, 10.321, 10.9], [6.96, 9.418, 5.751], [-0.147, 8.88, 13.14], [8.479, 3.404, 11.109], [2.661, 0.531, 9.372], [1.35, 4.02, 5.384], [8.241, 0.046, 12.941], [0.034, 3.964, 6.368], [1.278, 1.31, 9.667], [6.54, 10.071, 15.708], [3.249, 5.728, 5.614], [6.077, 6.374, 8.222], [7.47, 6.648, 5.394], [9.72, 6.224, 9.521], [10.196, 1.09, 9.978], [3.808, 7.034, 6.378], [5.876, 4.518, 10.45], [3.234, 3.549, 12.927], [5.039, 7.69, 5.549], [2.458, 8.631, 16.576], [9.205, 4.71, 11.671], [6.521, 8.815, 10.092], [7.269, 3.753, 10.079], [2.982, 5.102, 13.401], [6.71, 7.757, 7.655], [0.316, 5.029, 7.56], [6.755, 10.238, 9.574], [7.217, 1.092, 12.264], [4.504, 6.445, 7.752], [2.979, 3.756, 7.455], [0.181, 1.093, 12.952], [3.333, 0.128, 10.767], [8.341, 7.128, 11.735], [4.164, 3.02, 8.279], [9.475, 6.22, 11.125], [4.032, 1.51, 14.788], [4.05, 3.232, 5.131], [1.844, 6.138, 9.566], [5.555, 2.891, 5.716], [9.868, 10.267, 12.584], [9.461, 0.794, 8.562], [3.743, 1.508, 8.688], [9.966, 0.881, 7.033], [7.056, 0.879, 10.623], [0.534, 10.145, 6.72], [2.902, 4.169, 5.864], [2.411, 9.718, 8.459], [6.044, 6.065, 9.806], [6.595, 4.036, 5.204], [5.792, 4.861, 12.011], [0.008, 2.388, 6.756], [2.831, 10.028, 13.212], [2.247, 8.3, 11.074], [3.082, 5.992, 11.976], [0.463, 6.544, 11.781], [0.559, 6.25, 8.571], [9.084, 4.483, 5.802], [3.228, 9.364, 11.8], [1.488, 8.949, 7.374], [4.645, 3.809, 9.634], [8.576, 0.774, 6.222], [6.12, 1.372, 5.541], [6.996, 5.216, 7.504], [7.029, 0.372, 6.477], [1.948, 6.716, 11.102], [2.605, 8.134, 6.488], [6.599, 0.377, 8.101], [6.583, 7.89, 6.031], [3.338, 2.262, 16.496], [1.934, 9.726, 20.078], [5.842, 6.085, 23.695], [0.922, 0.837, 21.889], [2.434, 4.33, 19.239], [2.034, 9.584, 22.171], [7.395, 2.642, 20.045], [8.699, 4.335, 21.69], [9.305, 2.551, 16.634], [0.552, 3.609, 16.56], [2.894, 7.396, 17.613], [8.962, 4.108, 19.535], [3.399, 2.587, 23.659], [10.03, 8.883, 16.885], [9.947, 0.833, 23.276], [3.452, 0.837, 21.695], [8.648, 2.586, 23.65], [2.036, 2.586, 22.18], [7.283, 6.084, 22.167], [8.646, 6.089, 23.646], [5.843, 9.58, 23.695], [4.385, 4.564, 18.832], [0.59, 2.585, 23.703], [4.698, 0.831, 23.28], [3.45, 4.334, 21.696], [0.216, 4.417, 18.566], [5.795, 1.088, 12.974], [6.169, 4.332, 21.888], [1.77, 7.93, 19.281], [4.697, 7.831, 23.273], [2.043, 6.111, 20.04], [4.697, 4.332, 23.281], [7.285, 2.583, 22.173], [9.836, 10.257, 18.744], [5.004, 3.495, 16.384], [0.92, 4.334, 21.89], [6.781, 5.702, 15.635], [7.981, 6.02, 19.909], [8.697, 7.833, 21.684], [6.17, 0.833, 21.886], [8.068, 8.438, 17.63], [2.491, 4.254, 17.164], [8.022, 1.054, 15.98], [9.945, 4.334, 23.278], [7.103, 7.694, 15.718], [2.033, 6.086, 22.173], [0.589, 6.087, 23.697], [8.701, 0.838, 21.688], [1.243, 8.108, 15.639], [3.448, 7.832, 21.689], [5.842, 2.581, 23.699], [1.054, 0.952, 19.22], [9.563, 10.409, 15.823], [7.264, 2.684, 15.012], [8.365, 0.826, 19.56], [2.107, 2.546, 20.054], [1.545, 1.819, 17.572], [7.196, 0.994, 17.856], [1.525, 9.48, 17.635], [9.944, 7.834, 23.27], [7.408, 9.545, 20.033], [0.916, 7.835, 21.878], [3.4, 9.582, 23.645], [7.283, 9.583, 22.165], [8.076, 4.237, 16.017], [-0.122, 7.638, 18.8], [6.167, 7.834, 21.878], [0.591, 9.581, 23.695], [8.507, 7.86, 19.504], [8.649, 9.585, 23.641], [3.398, 6.087, 23.651], [7.658, 4.17, 17.964], [5.772, 2.948, 18.499], [6.25, 7.306, 11.924], [0.128, 7.036, 14.123], [4.915, 9.899, 14.115], [9.903, 2.172, 19.65], [9.123, 7.611, 15.528], [4.478, 5.691, 16.708], [4.67, 8.758, 12.107], [5.58, 7.683, 17.052], [9.858, 4.926, 15.586], [6.294, 8.053, 13.953], [1.665, 2.651, 15.221], [7.81, 2.605, 12.348], [5.526, 9.838, 17.526], [1.619, 5.524, 14.091], [4.418, 1.218, 17.876], [2.154, 1.675, 13.401], [4.216, 5.341, 14.451], [3.741, 9.42, 16.032], [5.311, 3.305, 13.979]]}, "run_times": ["melt and quench of 2 cells with the learned potential PET-MAD, 64 runs (164 atoms): 2,047 to 5,212 s each on 4 vCPUs (AMD EPYC, Intel Xeon).", "r²SCAN relaxation, 128 runs (164 atoms): 135 to 1,045 s each on 16 vCPUs (AMD EPYC, Intel Xeon).", "HSE06 single point, 4 runs (164 atoms): 810 to 1,024 s each on 16 vCPUs (Intel Xeon)."]}